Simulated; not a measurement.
{"molecule": "S2F2", "what": "The cross section and rate for the ionisation of disulfur difluoride by electrons, with its polarisability, in the gas", "formula": "F2S2", "smiles": "FSSF", "about": "Each species is calculated as one molecule in vacuum, in its lowest form found. Molecules are chosen to fill series, and some have never been made.", "method": {"structure": "The lowest form found of the neutral, a singlet, from starts that the learned potential OrbMol-v2 proposed. It was relaxed in ωB97X-D3(BJ), in PySCF.", "cross_section": "The binary-encounter-Bethe (BEB) model of Kim and Rudd (Phys. Rev. A 50, 3954), a formula with no fitted constant, on the binding and kinetic energies of Hartree–Fock orbitals from PySCF 2.15.1. Those are in def2-TZVP. The level with the largest share (94%) of the orbital that ωB97X-D3(BJ)'s ion lacks is moved to ωB97M-V's vertical ionisation energy, as is any that lies above that, and the others keep Hartree–Fock's energies, which are often too deep. The rates depend strongly on those levels, so they're rougher than the peak. It's the total over all the ions that a collision gives, but leaves out excitation followed by autoionisation. Orbitals of like energies are listed together. Atoms beyond Ne have that basis uncontracted, and SBKJC core potentials, after Huo and Kim (Chem. Phys. Lett. 319, 576). Ionisation from those cores is left out.", "on_G₀W₀'s_levels": "The same sum, on ωB97X-D3(BJ)'s orbitals in that basis, with their binding energies from PySCF's G₀W₀ (density-fitted, by analytic continuation), and with no level moved. Each estimates a band of the photoelectron spectrum, without spin–orbit coupling, though beyond about 20 eV a real band often breaks up into satellites. Levels that DFT puts deeper than 40 eV only keep DFT's energies, and are marked so. A level's make-up is Löwdin's, in the free atoms' orbitals.", "dipole_and_polarisability": "ωB97M-V without its VV10 term, in PySCF, with all electrons in x2c-TZVPPall and diffuse functions. The polarisability is the electronic part alone, from the dipole in small static fields."}, "checks_against_measurements": ["On 13 measured peak cross sections of main-group molecules (etchants, CO2 and halides of Si, Ga, Ge and Sn), BEB on Hartree–Fock's levels is off by a mean of 1.54 Å² (20.6%), and it misses the limits that were set beforehand (20% in values, 50% in their differences, and 85% of those with the right sign). Its mean signed error is -9.8%, and its largest is 3.71 Å². Its differences between related molecules are 38% off, and 10 of the 11 that are clearly not zero have the right sign. On those 13, BEB on G₀W₀'s levels is off by 22.7%, and misses the limits too. On 7 more (alcohols, oxides of nitrogen and C2H2), which are too few to judge, the two are off by 12.5% and 20.6%, or 16.1% and 19.5% with a rough value for SiMe4.", "The rates, and the cross sections away from the peak, aren't checked.", "On 240 measured photoelectron bands up to 20 eV, of 50 small closed-shell molecules with no metal (matched in order), G₀W₀ is off by a mean of 0.24 eV (1.6%) and at most 1.0 eV, which passes the limit of 3% that was set beforehand. On 58 measured first bands of closed shells, many with heavy atoms, G₀W₀ is off by a mean of 0.15 eV (1.3%) and at most 0.5 eV, which passes the limit of 3% that was set beforehand. Radicals' aren't checked.", "On 16 measured polarisabilities (of hydrides, halides, three metallocenes and OsO4), ωB97M-V is off by a mean of 0.31 Å³ (3.6%), which passes the limit of 6% that was set beforehand, as do its trends. It had no case like this one, so this counts as unchecked."], "vertical_ionisation_energy_eV": {"ωB97M-V": 10.9, "PBE0-D3(BJ)": 10.84, "r²SCAN-D4": 10.7, "B2GP-PLYP-D3(BJ)": 10.92, "CCSD(T)": 10.97}, "Hartree–Fock_orbitals_[binding_eV,kinetic_eV,electrons]": [[11.5, 32.0, 2, "moved to the ionisation energy"], [11.8, 33.7, 2], [13.8, 36.6, 2], [17.1, 54.1, 2], [18.8, 79.8, 4], [19.4, 70.9, 4], [20.3, 64.4, 2], [24.4, 43.2, 2], [30.5, 22.2, 2], [44.2, 99.0, 4], [716.3, 1013.4, 4]], "BEB_cross_section_Å²": {"12 eV": 0.131, "15 eV": 0.782, "20 eV": 1.98, "30 eV": 4.34, "50 eV": 6.65, "70 eV": 7.4, "100 eV": 7.52, "200 eV": 6.36, "500 eV": 3.93, "1000 eV": 2.44}, "its_peak": {"eV": 89, "Å²": 7.55}, "BEB_rate_coefficient_for_Maxwellian_electrons_m³_per_s": {"kT = 2 eV": {"value": 1.1e-16, "with_the_methods'_highest_and_lowest_ionisation_energies": [1.1e-16, 1.2e-16]}, "kT = 3 eV": {"value": 1e-15, "with_the_methods'_highest_and_lowest_ionisation_energies": [1e-15, 1.1e-15]}, "kT = 5 eV": {"value": 7.4e-15, "with_the_methods'_highest_and_lowest_ionisation_energies": [7.4e-15, 7.7e-15]}, "kT = 10 eV": {"value": 4.3e-14, "with_the_methods'_highest_and_lowest_ionisation_energies": [4.3e-14, 4.4e-14]}}, "on_G₀W₀'s_levels": {"G₀W₀_levels_[binding_eV,kinetic_eV,electrons,make-up]": [[10.9, 38.6, 2, "73% S 3p, 20% F 2p"], [11.2, 41.4, 2, "71% S 3p, 24% F 2p"], [12.9, 48.6, 2, "53% S 3p, 35% F 2p"], [15.4, 71.7, 2, "74% F 2p"], [16.2, 76.6, 4, "88% F 2p"], [16.9, 56.7, 4, "60% F 2p, 32% S 3p"], [18.4, 64.1, 2, "63% F 2p, 30% S 3p"], [21.6, 42.9, 2, "49% S 3s, 32% F 2p"], [26.5, 24.4, 2, "68% S 3s"], [37.6, 97.3, 4, "84% F 2s"], [674.4, 1012.9, 4, "100% F 1s", "DFT's"]], "BEB_cross_section_Å²": {"12 eV": 0.175, "15 eV": 0.852, "20 eV": 2.38, "30 eV": 5.06, "50 eV": 7.62, "70 eV": 8.43, "100 eV": 8.53, "200 eV": 7.18, "500 eV": 4.43, "1000 eV": 2.74}, "its_peak": {"eV": 88, "Å²": 8.58}, "BEB_rate_coefficient_for_Maxwellian_electrons_m³_per_s": {"kT = 2 eV": 1.2e-16, "kT = 3 eV": 1.2e-15, "kT = 5 eV": 8.6e-15, "kT = 10 eV": 5e-14}, "agreement": "Its first level, at 10.93 eV, is within 1% of ωB97M-V's vertical ionisation energy. Its peak is 14% above that on Hartree–Fock's levels, and its rate at kT = 3 eV is 15% above theirs."}, "in_ωB97M-V": {"dipole_moment_D": 1.45, "mean_polarisability_Å³": 6.6}, "atoms_in_ωB97X-D3(BJ)_Å": "F 0.000 0.000 0.000; S 0.875 -1.127 0.788; S 2.559 -1.240 -0.072; F 3.534 -0.129 0.615", "run_times": ["ωB97X-D3(BJ) relaxations of a neutral species, with its vibrations, and its single points in four functionals and with spin–orbit coupling, and its ions at that structure, its Hartree–Fock orbitals and its dipole in small fields, in PySCF (4 atoms): 150 s on 4 vCPUs (AMD EPYC).", "ωB97X-D3(BJ) single points of a neutral and its cation, with the neutral's Hartree–Fock orbitals and G0W0 levels, in PySCF (4 atoms): 30 s on 4 vCPUs (AMD EPYC)."]}